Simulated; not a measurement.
{"material": "amorphous SiO₂/largely crystalline HfO₂ with an oxide layer of 75% Sn and 25% Lu", "family": "dipole layers between amorphous silica and largely crystalline hafnia", "design": {"dopant": "Lu", "codopant": "Sn", "share": 75}, "added_cations_1e14_per_cm2": {"Lu": 1.81, "Sn": 5.44}, "method": "Learned potentials made this structure. NEP89 quenched the two films, and PET-MAD relaxed them, and then, with every mass set to 25 u, melted the middle of the stack at 5000 K, held it at 3200 K for 4.5 ps, cooled it to 1400 K in 9 ps and then to 100 K, and relaxed it. r²SCAN at 500 eV (PAW, Γ point, dipole correction) then relaxed it for up to 12 steps, towards 0.12 eV/Å. Atoms tagged 0 stayed where the potentials put them, and those tagged 2 moved as one body. The undoped stacks' and crystalline oxides' values were calculated beforehand in the DFT code, with the same PAW files. A threshold shift is the vacuum step of a blank, which is the same stack with a layer of HfO₂, less this stack's.", "check_against_measurements": "This method missed its check: for six elements, differences between mean shifts were 0.32 V off, where 0.25 was allowed and predicting no change gives 0.44. That supports a large change's direction, and not its size. The other quantities are unchecked. No measured shift was compared for Lu. No measured shift was compared for Sn.", "limits": "There is no silicon channel, gate metal or fixed charge, and the layer was put at the interface by hand. The potentials have no explicit long-range electrostatics. PET-MAD's energies favour large dipoles more than r²SCAN's do, so it probably exaggerates differences between layers. The slab's free faces can set its gap. The melt's height is fixed by an assumed volume for each oxide, which the added thickness mostly repeats.", "note": "This is one small glass. Its step scatters from glass to glass by 0.6 to 1.2 V, depending on the layer, so only the mean of many is a prediction. A state's shares are as the DFT code divides it among the atoms, and another division would give other shares.", "zero_of_the_shifts": "The blank only adds HfO₂ to HfO₂, which should shift nothing, yet its vacuum step lies 0.26 ± 0.05 V from that of the stack with no layer, for an unknown cause. So the zero of these shifts is unsure by about that much, and those from the blank were mostly more negative than the measured ones. This layer's mean shift is negative from the blank and positive from the stack with no layer, so the calculation doesn't show which way it moves a threshold.", "threshold_shift_of_all_cells_V": {"mean": -0.09, "standard_error": 0.071, "cells": 122, "mean_from_the_stack_with_no_layer": 0.162}, "r2SCAN": {"vacuum_step_hafnia_less_silica_eV": -1.552, "slab_gap_eV": 3.008, "highest_filled_state_shares": {"O": 0.95, "Si": 0.0, "Hf": 0.04, "Sn": 0.0, "Lu": 0.0}, "lowest_empty_state_shares": {"O": 0.57, "Si": 0.03, "Hf": 0.03, "Sn": 0.36, "Lu": 0.01}, "threshold_shift_V": -0.288, "largest_force_left_eV_per_angstrom": 0.096, "dopants": {"Lu": {"effective_coordination_number": 5.07, "oxygen_bond_angstrom": 2.191, "share_of_its_oxygens_on_Si": 0.55, "share_of_its_oxygens_on_Hf": 0.45}, "Sn": {"effective_coordination_number": 5.32, "oxygen_bond_angstrom": 2.047, "share_of_its_oxygens_on_Si": 0.25, "share_of_its_oxygens_on_Hf": 0.68}}, "Si_O_Si_bridges": 43, "oxygens_on_one_Si": 10, "O_O_bonds": 0}, "structure_from_the_learned_potentials": {"cell_angstrom": [10.5, 10.5, 29.0], "elements": "O Si O Si O O Si Si O Si O Si O O O O Si O O O O Si Si O O O Si O O O O O Si O O O O Si O O O O Si O O Si Si Si O O O Si O O Si O O O O O O Si Si O O O O O Si Si Si Si O Hf O O Hf O O O Hf Hf O O O Hf O Hf O Hf O O Hf O O O O Hf O O O O O Hf Hf O O Hf Hf O O Hf Hf O Hf O O Hf O O O O O O O O Hf O Hf O Hf O O O O O O Hf O O O Hf Hf Hf O O O O Sn Sn Sn O O Lu O O Sn Lu Sn Sn O O O O O O O", "tags": "00111000011111000101011110011001010101110110101111110011011000000000001111222222211212111121222212111111212122222222212111122221112212121111211111111111111111111111111", "positions_angstrom": [[10.264, 2.8, 5.344], [2.263, 7.018, 6.888], [3.718, 6.992, 10.813], [3.932, 9.905, 12.11], [4.416, 9.423, 10.586], [3.798, 2.827, 8.133], [10.419, 5.594, 7.384], [8.931, 3.667, 5.852], [3.517, 6.931, 5.885], [4.547, 7.102, 12.2], [5.429, 2.906, 10.651], [4.052, 2.726, 9.738], [8.237, 0.507, 16.659], [4.67, 0.828, 12.348], [2.628, 7.058, 8.468], [5.298, 7.05, 7.709], [6.586, 6.3, 8.301], [6.79, 3.237, 15.136], [7.691, 7.498, 8.366], [6.482, 5.615, 9.763], [1.378, 5.684, 6.705], [5.872, 1.646, 11.59], [1.683, 9.868, 14.078], [5.602, 5.431, 18.008], [9.107, 2.256, 9.726], [4.754, 1.205, 6.192], [3.985, 2.627, 6.529], [6.482, 0.563, 10.538], [9.503, 8.982, 9.701], [5.816, 10.239, 8.162], [1.142, 0.468, 5.974], [4.41, 8.576, 12.92], [9.658, 3.0, 8.414], [1.692, 8.214, 14.081], [2.437, 2.69, 5.98], [0.695, 3.088, 10.772], [10.167, 6.987, 8.16], [7.275, 5.92, 11.175], [3.969, 1.096, 9.73], [2.416, 10.249, 12.662], [7.506, 3.908, 5.066], [1.472, 8.431, 10.471], [5.2, 0.015, 9.661], [3.308, 9.922, 7.284], [4.572, 3.404, 13.613], [5.055, 7.336, 6.122], [0.492, 9.601, 9.84], [9.03, 7.514, 9.259], [3.084, 3.733, 10.534], [4.969, 1.206, 15.096], [0.311, 0.113, 14.49], [1.678, 4.304, 11.128], [1.452, 8.335, 6.38], [1.031, 9.946, 8.38], [2.313, 7.09, 10.038], [0.368, 0.446, 10.716], [5.306, 8.948, 5.898], [1.436, 5.782, 10.477], [6.11, 6.761, 12.007], [5.923, 6.235, 5.256], [10.247, 4.506, 8.566], [1.723, 9.815, 6.959], [6.281, 4.722, 5.827], [6.855, 5.044, 7.317], [4.933, 3.802, 5.899], [8.547, 2.899, 7.235], [9.44, 5.187, 6.162], [0.447, 2.175, 7.829], [0.943, 2.064, 6.259], [4.836, 10.209, 6.856], [10.132, 1.883, 10.964], [5.668, 2.414, 14.295], [2.85, 9.864, 18.397], [1.036, 8.812, 18.686], [1.023, 6.136, 23.87], [1.017, 8.578, 23.932], [9.772, 2.19, 23.509], [2.768, 6.185, 21.912], [4.518, 6.135, 23.869], [2.769, 0.937, 21.928], [2.768, 7.431, 23.501], [0.949, 3.634, 18.206], [9.568, 2.683, 18.075], [9.769, 8.91, 22.119], [10.447, 5.422, 17.909], [6.271, 2.19, 23.51], [4.443, 7.498, 19.975], [6.346, 1.348, 19.805], [8.047, 5.331, 16.743], [2.749, 6.192, 19.754], [6.266, 6.189, 21.911], [1.156, 2.225, 19.609], [1.022, 4.772, 22.394], [2.769, 3.655, 22.112], [8.02, 8.578, 23.934], [1.02, 3.334, 23.928], [8.063, 2.243, 20.196], [9.769, 7.433, 23.502], [2.522, 5.91, 15.458], [3.555, 1.773, 17.986], [10.197, 10.435, 18.072], [4.52, 4.994, 20.273], [3.627, 6.111, 13.144], [9.897, 6.232, 19.809], [4.519, 10.024, 22.41], [1.039, 10.264, 20.281], [9.772, 6.185, 21.915], [8.131, 9.476, 18.034], [8.021, 10.026, 22.412], [6.271, 3.66, 22.115], [8.021, 0.892, 23.887], [2.77, 2.187, 23.51], [1.019, 10.024, 22.41], [9.773, 3.656, 22.11], [8.023, 4.772, 22.391], [1.023, 0.89, 23.886], [4.518, 8.576, 23.93], [9.731, 1.244, 19.792], [4.521, 0.89, 23.885], [8.253, 10.205, 20.026], [10.192, 6.106, 14.688], [4.867, 8.195, 16.856], [4.565, 2.365, 20.05], [6.271, 8.914, 22.122], [8.023, 3.334, 23.924], [6.27, 0.941, 21.928], [6.269, 7.432, 23.501], [6.739, 7.815, 18.689], [6.453, 6.802, 16.709], [9.518, 7.864, 18.635], [4.519, 4.771, 22.393], [2.768, 8.91, 22.119], [2.546, 7.357, 18.155], [9.77, 0.936, 21.929], [0.692, 8.197, 16.661], [8.018, 6.137, 23.865], [1.058, 7.448, 20.173], [2.858, 0.973, 19.778], [0.931, 4.884, 20.208], [6.392, 2.754, 18.117], [4.519, 3.333, 23.926], [7.933, 3.33, 16.883], [9.741, 6.793, 16.499], [6.132, 6.244, 19.837], [2.691, 10.197, 15.372], [6.247, 10.379, 18.332], [4.572, 10.306, 20.309], [9.439, 1.961, 12.378], [4.773, 9.01, 18.704], [4.551, 3.627, 18.358], [3.264, 1.574, 16.063], [1.423, 4.56, 12.733], [1.331, 2.202, 16.527], [2.836, 7.986, 16.148], [4.028, 3.548, 16.247], [5.633, 6.148, 15.094], [4.168, 4.936, 14.772], [8.47, 3.354, 13.479], [1.442, 6.226, 13.785], [10.102, 1.046, 16.159], [8.023, 5.455, 20.164], [6.682, 2.052, 12.962], [8.628, 6.739, 10.642], [9.29, 2.764, 15.424], [7.801, 4.75, 12.107], [8.094, 8.017, 16.401], [2.751, 4.554, 18.41]]}, "structure_after_r2SCAN": {"cell_angstrom": [10.5, 10.5, 29.0], "elements": "O Si O Si O O Si Si O Si O Si O O O O Si O O O O Si Si O O O Si O O O O O Si O O O O Si O O O O Si O O Si Si Si O O O Si O O Si O O O O O O Si Si O O O O O Si Si Si Si O Hf O O Hf O O O Hf Hf O O O Hf O Hf O Hf O O Hf O O O O Hf O O O O O Hf Hf O O Hf Hf O O Hf Hf O Hf O O Hf O O O O O O O O Hf O Hf O Hf O O O O O O Hf O O O Hf Hf Hf O O O O Sn Sn Sn O O Lu O O Sn Lu Sn Sn O O O O O O O", "tags": "00111000011111000101011110011001010101110110101111110011011000000000001111222222211212111121222212111111212122222222212111122221112212121111211111111111111111111111111", "positions_angstrom": [[10.264, 2.8, 5.344], [2.263, 7.018, 6.888], [3.766, 7.005, 10.86], [4.154, 9.882, 12.122], [4.549, 9.4, 10.586], [3.798, 2.827, 8.133], [10.419, 5.594, 7.384], [8.931, 3.667, 5.852], [3.517, 6.931, 5.885], [4.716, 7.082, 12.177], [5.583, 2.884, 10.604], [4.179, 2.718, 9.72], [8.74, 0.441, 16.69], [4.895, 0.805, 12.346], [2.628, 7.058, 8.468], [5.298, 7.05, 7.709], [6.586, 6.3, 8.301], [7.232, 3.088, 15.111], [7.691, 7.498, 8.366], [6.527, 5.587, 9.753], [1.378, 5.684, 6.705], [6.073, 1.641, 11.552], [2.023, 9.74, 14.106], [6.163, 5.223, 17.935], [9.19, 2.264, 9.764], [4.754, 1.205, 6.192], [3.985, 2.627, 6.529], [6.615, 0.543, 10.48], [9.528, 8.974, 9.715], [5.816, 10.239, 8.162], [1.142, 0.468, 5.974], [4.642, 8.547, 12.923], [9.658, 3.0, 8.414], [2.067, 8.093, 14.084], [2.437, 2.69, 5.98], [0.876, 3.061, 10.7], [10.167, 6.987, 8.16], [7.38, 5.871, 11.136], [4.065, 1.096, 9.751], [2.642, 10.194, 12.664], [7.506, 3.908, 5.066], [1.511, 8.409, 10.471], [5.292, 0.014, 9.667], [3.308, 9.922, 7.284], [4.939, 3.302, 13.636], [5.055, 7.336, 6.122], [0.529, 9.572, 9.843], [9.046, 7.519, 9.243], [3.263, 3.761, 10.527], [5.432, 1.062, 15.047], [0.659, -0.044, 14.553], [1.837, 4.267, 11.099], [1.452, 8.335, 6.38], [1.031, 9.946, 8.38], [2.368, 7.083, 10.05], [0.463, 0.416, 10.713], [5.306, 8.948, 5.898], [1.532, 5.751, 10.488], [6.27, 6.77, 11.958], [5.923, 6.235, 5.256], [10.247, 4.506, 8.566], [1.723, 9.815, 6.959], [6.281, 4.722, 5.827], [6.855, 5.044, 7.317], [4.933, 3.802, 5.899], [8.547, 2.899, 7.235], [9.44, 5.187, 6.162], [0.447, 2.175, 7.829], [0.943, 2.064, 6.259], [4.836, 10.209, 6.856], [10.29, 1.877, 10.936], [6.076, 2.31, 14.261], [3.399, 9.62, 18.323], [1.558, 8.58, 18.669], [1.626, 5.842, 23.801], [1.621, 8.284, 23.863], [10.375, 1.896, 23.44], [3.371, 5.892, 21.843], [5.121, 5.841, 23.8], [3.372, 0.644, 21.859], [3.372, 7.138, 23.432], [1.5, 3.462, 18.228], [10.137, 2.498, 18.0], [10.372, 8.616, 22.05], [10.98, 5.226, 17.866], [6.874, 1.896, 23.44], [5.004, 7.244, 19.9], [6.935, 1.107, 19.759], [8.566, 5.165, 16.672], [3.325, 5.977, 19.69], [6.869, 5.896, 21.842], [1.733, 1.975, 19.561], [1.625, 4.479, 22.324], [3.372, 3.362, 22.043], [8.623, 8.284, 23.865], [1.623, 3.041, 23.859], [8.654, 2.011, 20.14], [10.372, 7.14, 23.433], [2.922, 5.761, 15.476], [4.128, 1.541, 17.933], [10.734, 10.244, 18.027], [5.135, 4.726, 20.196], [3.937, 6.028, 13.172], [10.455, 6.002, 19.754], [5.123, 9.731, 22.341], [1.623, 10.01, 20.226], [10.375, 5.892, 21.846], [8.662, 9.3, 17.948], [8.624, 9.732, 22.343], [6.874, 3.367, 22.046], [8.624, 0.599, 23.818], [3.373, 1.894, 23.441], [1.623, 9.731, 22.341], [10.376, 3.362, 22.041], [8.626, 4.478, 22.322], [1.626, 0.597, 23.817], [5.121, 8.282, 23.861], [10.312, 1.009, 19.745], [5.124, 0.596, 23.816], [8.799, 9.978, 19.961], [10.598, 5.97, 14.662], [5.374, 7.989, 16.783], [5.128, 2.094, 20.015], [6.874, 8.62, 22.053], [8.626, 3.041, 23.855], [6.873, 0.648, 21.859], [6.872, 7.138, 23.432], [7.269, 7.605, 18.627], [6.963, 6.613, 16.631], [10.034, 7.653, 18.629], [5.122, 4.478, 22.324], [3.372, 8.617, 22.05], [3.054, 7.133, 18.107], [10.374, 0.643, 21.86], [1.18, 8.018, 16.651], [8.621, 5.844, 23.796], [1.62, 7.192, 20.144], [3.436, 0.728, 19.715], [1.485, 4.616, 20.135], [6.958, 2.558, 18.114], [5.122, 3.039, 23.857], [8.449, 3.158, 16.838], [10.236, 6.619, 16.494], [6.72, 6.005, 19.766], [3.108, 10.07, 15.336], [6.783, 10.161, 18.261], [5.146, 10.029, 20.248], [9.698, 1.975, 12.39], [5.327, 8.777, 18.638], [5.117, 3.402, 18.341], [3.747, 1.428, 16.023], [1.685, 4.468, 12.716], [1.856, 2.077, 16.486], [3.306, 7.878, 16.118], [4.543, 3.393, 16.247], [6.122, 5.95, 15.025], [4.574, 4.822, 14.804], [8.806, 3.417, 13.463], [1.847, 6.104, 13.788], [10.59, 0.995, 16.176], [8.6, 5.2, 20.087], [6.986, 2.014, 12.866], [8.707, 6.692, 10.599], [9.779, 2.68, 15.365], [7.918, 4.708, 12.071], [8.604, 7.858, 16.364], [3.325, 4.336, 18.381]]}, "run_times": ["melt and quench of 2 cells with the learned potential PET-MAD, 64 runs (167 atoms): 2,305 to 6,877 s each on 4 vCPUs (AMD EPYC, Intel Xeon).", "r²SCAN relaxation, 128 runs (167 atoms): 154 to 1,148 s each on 16 vCPUs (AMD EPYC, Intel Xeon).", "HSE06 single point, 4 runs (167 atoms): 559 to 958 s each on 16 vCPUs (AMD EPYC, Intel Xeon)."]}